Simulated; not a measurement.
{"formula": "AgSiP", "space_group": "R3m", "property": "electronic permittivity and Born charges", "method": {"name": "HSE06 perturbation theory, with the ions held, on the structure from r²SCAN", "program": "dft", "known_error": "In our tests of HSE06 on 19 crystals without moments, the electronic permittivity was typically 2% from the measured one, and at worst 35% too low."}, "notes": ["The indices and the reflectance, at normal incidence, hold well below the gap and above the vibrations, and the polarisability is by Clausius and Mossotti's relation. A single permittivity is a mean over directions, and the single index and the reflectance follow from the mean electronic permittivity. The principal indices are listed lowest first, and the birefringence is their spread.", "Tensors have x along a and y in the plane of a and b, and a Born tensor is that of the atom at its site's listed position, with a row for each direction of the field.", "The structure's stability wasn't tested in HSE06."], "caution": "Some of these results are doubtful; see the notes after them.", "structure": {"cell": {"a": 3.481, "c": 17.728}, "sites": [["Ag", "3a", 0, 0, 0], ["Si", "3a", 0, 0, 0.1365], ["P", "3a", 0, 0, 0.8626]], "relaxed_in": "r²SCAN", "starting_structure": "a guess, made by putting other elements into another crystal's structure, and relaxing or resizing it with learned potentials"}, "values": {"electronic_permittivity": 10.7, "refractive_index": 3.27, "principal_refractive_indices": [3.16, 3.326, 3.326], "birefringence": 0.165, "reflectance_below_the_gap": 0.283, "electronic_polarisability_Å3_per_formula_unit": 11.3, "electronic_permittivity_tensor": [[11.1, 0, 0], [0, 11.1, 0], [0, 0, 9.99]], "born_charges_e": [{"site": "Ag", "mean": 0.36, "tensor": [[0.38, 0, 0], [0, 0.38, 0], [0, 0, 0.33]]}, {"site": "Si", "mean": 1.07, "tensor": [[1.2, 0, 0], [0, 1.2, 0], [0, 0, 0.8]]}, {"site": "P", "mean": -1.43, "tensor": [[-1.58, 0, 0], [0, -1.58, 0], [0, 0, -1.14]]}]}, "ground_state": {"method": "r²SCAN", "program": "dft", "energy_above_hull_meV_per_atom": 57, "magnetic_order": "none"}, "notes_on_the_results": {"notes": ["Those differ slightly, which adds to the error of any difference between the runs, and can by itself fail a check.", "The field's first k-mesh was too coarse, so HSE06's response is from a finer one.", "Where the gap without exact exchange is narrow or closed, as it is here, HSE06's electronic permittivity can be far off.", "The remaining notes are on the crystal's structure and ground state.", "At its size, the gap in r²SCAN is typically 20 to 40% too narrow, by our tests, and can be under half the real one."]}, "run_times": {"this_property": ["HSE06 single point (3 atoms, 196 k-points): 15 s on 16 vCPUs (Intel Xeon).", "HSE06 DFPT permittivity and Born charges with their ground state (3 atoms, 196 k-points): 2.0 min on 16 vCPUs (Intel Xeon).", "HSE06 DFPT permittivity and Born charges with their ground state (3 atoms, 500 k-points, further k-points of its own for the field's response): 36 s on 16 vCPUs (AMD EPYC).", "Together these used 45 vCPU-minutes."]}}